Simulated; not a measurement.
{"formula": "MgAl11", "space_group": "P6/mmm", "property": "orbital make-up of the electronic states", "method": {"name": "r²SCAN, with Löwdin's projections of the states", "program": "our DFT code", "known_error": "In our tests on 61 crystals, our DFT code and VASP agreed within 0.05 eV on a centre and 1 point on a share nine times in ten, but another choice of orbitals often changes a share by 10 to 60% of itself, and typically moves a centre by 0.1 eV, or by 0.3 for an early metal's d and 0.7 for a metal's p."}, "notes": ["Our DFT code projects the states on free atoms' orbitals, made orthogonal by Löwdin's method, and our own script averages over energy, so counts and shares are approximate.", "A shell's centre is the mean energy of the middle 80% of its filled states, over all its element's atoms, and its marks are the means around their 10% and 90% points. Its count includes its share of the bonds, so a formally empty shell has one too.", "Energies are from the Fermi level, and states are counted down to −17 eV. A shell may have gaps between its marks, so its centre is a mean and needn't be a level. Weight in a distant band can pull a mark far out, and the centre too.", "Densities of states are of both spins, and are converged to about 5%, except beside narrow peaks and in dips. Those at the Fermi level are averaged over about 0.1 eV, so beside a steep edge they take in its tail.", "The rest of the states lies in shells that aren't named, such as most elements' outer s, or in no orbital, as between the atoms. Most metals' empty p shells aren't projected on, so their neighbours' counts and shares take in part of that weight."], "values": {"filled_shells": {"Al 3p": {"electrons_per_atom": 2.1, "centre_eV": -4.29, "lower_mark_eV": -8.7, "upper_mark_eV": -0.8}}, "states_at_the_fermi_level_per_eV_per_atom": 0.4, "mean_states_per_eV_per_atom_in_ranges_from_the_fermi_level": {"−1.5 to 0 eV": 0.38, "−0.3 to 0 eV": 0.43, "0 to 0.3 eV": 0.39, "0 to 1.5 eV": 0.39}, "shares_at_the_fermi_level_percent": {"Al 3p": 66, "the rest": 34}, "states_at_the_fermi_level_per_eV_per_atom_of_its_element": {"Al 3p": 0.29}}, "structure": {"cell": {"a": 9.033, "c": 2.854}, "sites": [["Mg", "1a", 0, 0, 0], ["Al", "2c", "1/3", "2/3", 0], ["Al", "3f", 0.5, 0, 0], ["Al", "6m", 0.1767, 0.3534, 0.5]], "relaxed_in": "r²SCAN", "starting_structure": "a calculated one from the Alexandria database"}, "ground_state": {"method": "r²SCAN", "program": "our DFT code", "energy_above_hull_meV_per_atom": 80, "magnetic_order": "none"}, "notes_on_the_results": {"notes": ["Within 1.5 eV of the Fermi level the density of states, per eV and atom and averaged over about 0.1 eV, is highest (0.47) at +1.10 eV. Within 1.5 eV of the Fermi level it is lowest (0.31) at the lower end of that range."]}, "run_times": {"this_property": ["Our DFT code, r²SCAN single point with density of states (12 atoms, 300 k-points, 1,863-point k-mesh for the density of states): 10 s on 16 vCPUs (AMD EPYC)."]}}